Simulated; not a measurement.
{"step": "CH3O* → HCHO* + H*", "face": "Mo₅Si₃(110)", "about": "Part of a network of reactions for the thermal atomic layer deposition of Mo5Si3 on itself. The slab was cut from the crystal at rev-vdW-DF2's lattice (a = 9.661, c = 4.905 Å), and is 6.8 Å thick, with its lowest 39% of atoms held and Si outermost. In rev-vdW-DF2 it had the lowest surface energy of 18 endings of 3 low-index faces that aren't polar, each in its smallest cell, at chemical potentials midway between those of the film's equilibria with its two neighbouring solids. In rev-vdW-DF2's tests of this slab with Cl, CO and an adatom, a finer k-mesh than the energies' moved an energy of adsorption by up to 0.01 eV (0.7%), a wider cell (where the site was the same) by 0.010 eV (0.5%), and more held layers by 0.11 eV (5.8%), where the percentages are of those energies' mean size.", "method": "Plane-wave PAW DFT in our DFT code. rev-vdW-DF2 made the structures and vibrations, from starts that learned potentials proposed, and r²SCAN+rVV10, optB88-vdW and RPBE are single points on those structures. optB88-vdW is close kin to rev-vdW-DF2, so their agreement shows little, and RPBE has no dispersion, so it binds large fragments too weakly. A star marks what is adsorbed. Each fragment is alone in its cell on a clean face, where a film that grows is crowded and rough. Energies are electronic, with no zero-point energy unless they say so. The slab is Mo30Si24, with its lowest 21 atoms held, in a cell of 1.01 nm² by 22.5 Å, with a dipole correction. Its k-mesh is 2×2 shifted for structures and 3×3 for energies, which are extrapolated from a Gaussian smearing of 0.2 eV. Each energy had a search for lower electronic states. rev-vdW-DF2's also tested for a magnet, and the other methods have spin only where it found one. Wavenumbers are with the slab held still, so by the reduced mass the stretch of a bond to one of its atoms is too low, by up to about half where that atom is much the lighter. Reactants and products are each at their lowest found, and apart, from runs that aren't among those timed here. Atoms count as bonded within 1.22 times the sum of their covalent radii plus 0.1 Å, and hollows of different stacking aren't told apart.", "search": "The learned potential PET-MAD began 18 scans and 40 guesses with the bonds half made, and refined the lowest, which it also tried at 24 other places. Another learned potential climbed from 32 copies of the lowest tops. DFT tried 2 of the lowest paths, and a lower one may exist. Moves between sites and conformers are taken to be faster than the step. One calculator jumped between all these structures, which is the likely cause of any warning on its trajectory's energy.", "known_errors": ["Against 15 barriers of small molecules on Ru, Rh, Ir and NiAl, derived from measurements (three are those of functionals that match molecular beams, one of them RPBE), the mean absolute error was 0.41 eV (46% of the mean size) in rev-vdW-DF2, 0.50 (55%) in r²SCAN+rVV10, 0.35 (39%) in optB88-vdW and 0.16 (18%) in RPBE. On average rev-vdW-DF2 put the 7 from the gas 0.56 eV (77%) too low, the 5 splittings on the surface 0.29 eV (31%) too low and the 3 recombinations 0.28 eV (22%) too high. In rev-vdW-DF2, 29 differences between them of over 0.2 eV (0.87 on average) were 58% off, and 86% had the right sign. So rev-vdW-DF2 missed our pass mark (0.2 eV and 25%, with differences under 50% off and 85% right in sign). RPBE met it. Trends between faces are barely tested. No measured case had a halogen, a precursor or a large ligand, or was on Mo or a silicide.", "A random 162 steps were searched again on PET-MAD alone, about three times as hard and from another seed. In rev-vdW-DF2 its top was over 0.1 eV lower (about 14% of a typical barrier) in 24, and that much higher in 11. Only 10 of the lower ones were converged saddles that lead to the products, and those were at most 0.5 eV lower.", "As a test of the program alone, VASP made r²SCAN+rVV10 single points on the same structures for 1099 steps of smaller fragments without spin. Its barriers differed from our DFT code's by a mean 0.004 eV (0.6% of their mean size), and by at most 0.03."], "outcome": "The top is a saddle that was converged on DFT's forces, with a negative curvature along its mode. DFT relaxations from its two sides gave the structures before and after it. Those could stop at 0.05 eV/Å, so either may be a shelf and no true minimum.", "top_above_the_reactants_eV": {"rev-vdW-DF2": 1.48, "r²SCAN+rVV10": 1.54, "optB88-vdW": 1.58, "RPBE": 1.48, "range": "0.10 eV, 7% of their mean size (0.10 eV without RPBE)"}, "reaction_energy_eV": {"rev-vdW-DF2": -0.02, "r²SCAN+rVV10": -0.07, "optB88-vdW": 0.03, "RPBE": 0.2, "range": "0.27 eV, of values near zero (0.10 eV without RPBE)", "signs": "differ, but only by RPBE's"}, "rates": {"about": "By transition-state theory, at kT/h over the highest in free energy of the top and the two sides, with no tunnelling, diffusion or count of equivalent paths. Where two fragments meet, a constant is per site, and is to be multiplied by both coverages. The adsorbate's atoms vibrate harmonically on a rigid slab, with imaginary modes and those under 50 cm⁻¹ raised to that, which understates the entropy of what is loosely bound.", "°C": [200, 300, 400], "forward": {"rev-vdW-DF2_zero_point_change_to_the_top_eV": -0.16, "rev-vdW-DF2_prefactor_over_the_top_at_300_°C_per_s": "3.7e+12", "log10_rate_constant_per_s": {"rev-vdW-DF2": [-1.6, 0.9, 2.7], "r²SCAN+rVV10": [-2.2, 0.4, 2.3], "optB88-vdW": [-2.6, 0.1, 2.0], "RPBE": [-1.6, 1.0, 2.7], "range": [1.0, 0.9, 0.7], "range_without_RPBE": [1.0, 0.8, 0.7]}}, "backward": {"rev-vdW-DF2_zero_point_change_to_the_top_eV": -0.05, "rev-vdW-DF2_prefactor_over_the_top_at_300_°C_per_s": "4.0e+13", "log10_rate_constant_per_s": {"rev-vdW-DF2": [-1.9, 0.9, 2.9], "r²SCAN+rVV10": [-3.1, -0.1, 2.0], "optB88-vdW": [-2.4, 0.4, 2.5], "RPBE": [0.5, 2.8, 4.5], "range": [3.6, 2.9, 2.5], "range_without_RPBE": [1.2, 1.0, 0.9]}}}, "in_rev-vdW-DF2": {"apart": {"CH3O*": "O to 2 Mo", "HCHO*": "C to 1 Si; O to 2 Mo", "H*": "H to 2 Mo"}, "along_the_path": {"before": {"eV_against_the_top_on_the_structures_mesh": -1.1, "parting_C1–H2_Å": 1.1, "bonded": "O to 1 Si"}, "top": {"eV_against_the_top_on_the_structures_mesh": 0.0, "parting_C1–H2_Å": 1.5, "bonded": "C to 1 Mo; H to 1 Mo; O to 1 Si"}, "after": {"eV_against_the_top_on_the_structures_mesh": -0.56, "parting_C1–H2_Å": 2.27, "bonded": "C to 1 Mo and 1 Si; H to 2 Mo; O to 1 Si"}}, "at_the_top": {"bonds_to_the_slab_Å": {"C1–Mo(s)": [2.46], "H2–Mo(s)": [1.79], "O5–Si(s)": [1.69]}, "own_bonds_Å": {"C1–H3": 1.1, "C1–H4": 1.1, "C1–O5": 1.45}, "bader_charge_e": -1.06, "bader_charges_e": {"C1": 0.26, "H2": -0.13, "H3": 0.04, "H4": 0.04, "O5": -1.28}, "work_function_eV": {"clean": 4.92, "with_it": 4.81}, "d_band_centre_of_the_bonded_atoms_when_clean_eV": -0.32, "largest_move_of_a_slab_atom_Å": 0.13, "wavenumbers_cm-1": "972i 136 166 219 351 486 620 808 868 1188 1223 1402 1775 2922 3003", "structure_Å": "C1 0.00 0.00 1.51; H2 -0.92 -0.69 0.54; H3 -0.70 0.66 2.04; H4 0.02 -0.99 2.00; O5 1.34 0.53 1.59; Mo(s) -0.51 0.31 -0.89; Si(s) 1.89 0.97 0.06"}}, "run_times": ["a search for a fragment's poses with the learned potential PET-MAD (59 atoms): 100 s on 16 vCPUs (AMD EPYC).", "a search for a step's saddles with the learned potential PET-MAD (59 atoms): 907 s on 16 vCPUs (AMD EPYC).", "rev-vdW-DF2 search for a saddle and its ends in our DFT code, with the learned potential PET-MAD choosing the steps (59 atoms): 365 s on 16 vCPUs (Intel Xeon).", "rev-vdW-DF2 relaxation of a slab in our DFT code (54 atoms): 20 s on 16 vCPUs (AMD EPYC).", "rev-vdW-DF2 single point on a slab in our DFT code, with a search for lower electronic states, 3 runs (54 to 59 atoms): 14 to 341 s each on 16 vCPUs (AMD EPYC, Intel Xeon).", "r²SCAN+rVV10 single point on a slab in our DFT code, with a search for lower electronic states, 2 runs (54 to 59 atoms): 105 to 123 s each on 16 vCPUs (AMD EPYC, Intel Xeon).", "optB88-vdW single point on a slab in our DFT code, with a search for lower electronic states, 2 runs (54 to 59 atoms): 19 to 34 s each on 16 vCPUs (AMD EPYC).", "RPBE single point on a slab in our DFT code, with a search for lower electronic states, 2 runs (54 to 59 atoms): 16 to 83 s each on 16 vCPUs (AMD EPYC, Intel Xeon).", "searches for saddles and their ends with a learned potential, and not DFT (59 atoms): 25 s on one shared H100.", "rev-vdW-DF2 force constants of an adsorbate by finite differences in our DFT code (59 atoms): 554 s on 16 vCPUs (Intel Xeon)."]}